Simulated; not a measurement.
{"formula": "CaNiIn", "space_group": "Pnma", "property": "electric field gradients and quadrupole couplings", "method": {"name": "r²SCAN", "program": "our DFT code", "known_error": "In our tests on 74 crystals, 83 quadrupole couplings of various elements lay typically 10% from the measured ones, and within 25% four times in five, though small ones can be far off."}, "notes": ["The gradients are for atoms at rest. Vzz is the tensor's principal value of largest size. A coupling is the size of eQVzz/h, for the isotope's tabulated quadrupole moment Q (Stone, IAEA, INDC(NDS)-0833, 2021).", "Spin–orbit coupling is left out, which can move the gradients at and beside In. In our tests it moved some heavy elements' by next to nothing, and Bi's in Bi₂Se₃ by over half.", "The gradient at Ni is less sure than the known error says. In our repeats of gradients over 0.3 × 10²¹ V/m² that passed our other checks, our DFT code's and VASP's sizes differed by over a quarter at 17 of 48 sites of Ni and 12 of 44 of Ir, against 4% of all others."], "caution": "Some of these results are doubtful; see the notes after them.", "values": {"sites": {"Ca": {"Vzz_1e21_V_per_m2": 1.36, "asymmetry": 0.1, "isotope": "43Ca", "quadrupole_coupling_size_MHz": 1.35, "highest_NQR_line_MHz": 0.288}, "Ni": {"Vzz_1e21_V_per_m2": 1.53, "asymmetry": 0.41, "isotope": "61Ni", "quadrupole_coupling_size_MHz": 6.0, "highest_NQR_line_MHz": 3.08}, "In": {"Vzz_1e21_V_per_m2": -8.22, "asymmetry": 0.02, "Vzz_axis": "at 53° to its shortest bond (to Ni)", "isotope": "115In", "quadrupole_coupling_size_MHz": 153, "highest_NQR_line_MHz": 25.6}}}, "structure": {"cell": {"a": 7.183, "b": 4.304, "c": 8.096}, "sites": [["Ca", "4c", 0.0278, 0.25, 0.1773], ["Ni", "4c", 0.281, 0.25, 0.8748], ["In", "4c", 0.1501, 0.25, 0.5634]], "relaxed_in": "r²SCAN", "starting_structure": "a calculated one from the Alexandria database"}, "ground_state": {"method": "r²SCAN", "program": "our DFT code", "energy_above_hull_meV_per_atom": 47, "magnetic_order": "none"}, "notes_on_the_results": {"notes": ["Among the atoms of In, Vzz lies along 2 different directions.", "By Löwdin's projections, In's p orbital along the axis of Vzz holds 0.95 electrons, and the two across it 0.78 each on average. These counts move charge from anions to cations, so they compare only between sites with like neighbours, and to about 0.03 electron. In our tests an imbalance of under 0.2 electron followed the gradient poorly.", "At Ca and Ni, a coarser mesh of k-points may change the gradient by up to a quarter, or by 0.04 × 10²¹ V/m² where it is small."]}, "run_times": {"this_property": ["Our DFT code, r²SCAN single point with electric field gradients, 2 runs (12 atoms): 15 s (360 k-points) and 20 s (756 k-points) on 16 vCPUs (AMD EPYC).", "Our DFT code, r²SCAN single point (12 atoms, 360 k-points): 20 s on 16 vCPUs (AMD EPYC).", "Together these used 15 vCPU-minutes."]}}